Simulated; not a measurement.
{"step": "BI* → B* + I*", "face": "Mo(110)", "about": "Part of a network of reactions for the thermal atomic layer deposition of Mo on itself. The slab was cut from the crystal at rev-vdW-DF2's lattice (a = 3.149 Å), and is 6.7 Å thick, with its lowest 50% of atoms held. In rev-vdW-DF2's tests of this slab with Cl, CO and an adatom, a finer k-mesh than the energies' moved an energy of adsorption by up to 0.03 eV (1.5%), a wider cell (where the site was the same) by 0.02 eV (0.8%), and more held layers by 0.02 eV (0.9%), where the percentages are of those energies' mean size. ", "method": "Plane-wave PAW DFT in our DFT code. rev-vdW-DF2 made the structures and vibrations, from starts that learned potentials proposed, and r²SCAN+rVV10, optB88-vdW and RPBE are single points on those structures. optB88-vdW is close kin to rev-vdW-DF2, so their agreement shows little, and RPBE has no dispersion, so it binds large fragments too weakly. A star marks what is adsorbed. Each fragment is alone in its cell on a clean face, where a film that grows is crowded and rough. Energies are electronic, with no zero-point energy unless they say so. The slab is Mo64, with its lowest 32 atoms held, in a cell of 1.12 nm² by 22.5 Å, with a dipole correction. Its k-mesh is 2×2 shifted for structures and 3×3 for energies, which are extrapolated from a Gaussian smearing of 0.2 eV. Each energy had a search for lower electronic states. rev-vdW-DF2's also tested for a magnet, and the other methods have spin only where it found one. Wavenumbers are with the slab held still, so by the reduced mass the stretch of a bond to one of its atoms is too low, by up to about half where that atom is much the lighter. Reactants and products are each at their lowest found, and apart, from runs that aren't among those timed here. Atoms count as bonded within 1.22 times the sum of their covalent radii plus 0.1 Å, and hollows of different stacking aren't told apart.", "search": "The learned potential PET-MAD began 18 scans and 40 guesses with the bonds half made, and refined the lowest. DFT tried 1 of the lowest paths, and a lower one may exist. Moves between sites and conformers are taken to be faster than the step. One calculator jumped between all these structures, which is the likely cause of any warning on its trajectory's energy.", "known_errors": ["Against 15 barriers of small molecules on Ru, Rh, Ir and NiAl, derived from measurements (three are those of functionals that match molecular beams, one of them RPBE), the mean absolute error was 0.41 eV (46% of the mean size) in rev-vdW-DF2, 0.50 (55%) in r²SCAN+rVV10, 0.35 (39%) in optB88-vdW and 0.16 (18%) in RPBE. On average rev-vdW-DF2 put the 7 from the gas 0.56 eV (77%) too low, the 5 splittings on the surface 0.29 eV (31%) too low and the 3 recombinations 0.28 eV (22%) too high. In rev-vdW-DF2, 29 differences between them of over 0.2 eV (0.87 on average) were 58% off, and 86% had the right sign. So rev-vdW-DF2 missed our pass mark (0.2 eV and 25%, with differences under 50% off and 85% right in sign). RPBE met it. Trends between faces are barely tested. No measured case had a halogen, a precursor or a large ligand, or was on Mo or a silicide.", "A random 162 steps were searched again on PET-MAD alone, about three times as hard and from another seed. In rev-vdW-DF2 its top was over 0.1 eV lower (about 14% of a typical barrier) in 24, and that much higher in 11. Only 10 of the lower ones were converged saddles that lead to the products, and those were at most 0.5 eV lower.", "As a test of the program alone, VASP made r²SCAN+rVV10 single points on the same structures for 1099 steps of smaller fragments without spin. Its barriers differed from our DFT code's by a mean 0.004 eV (0.6% of their mean size), and by at most 0.03."], "outcome": "In DFT a rough band between a minimum of the reactants and one of the products showed no saddle above both, so the top is the highest minimum on it.", "top_above_the_reactants_eV": {"rev-vdW-DF2": 0.0, "r²SCAN+rVV10": 0.0, "optB88-vdW": 0.0, "RPBE": 0.0, "range": "0.00 eV, of values near zero (0.00 eV without RPBE)"}, "reaction_energy_eV": {"rev-vdW-DF2": -0.98, "r²SCAN+rVV10": -1.1, "optB88-vdW": -0.96, "RPBE": -0.85, "range": "0.25 eV, 26% of their mean size (0.14 eV without RPBE)", "signs": "agree"}, "rates": {"about": "By transition-state theory, at kT/h over the highest in free energy of the top and the two sides, with no tunnelling, diffusion or count of equivalent paths. Where two fragments meet, a constant is per site, and is to be multiplied by both coverages. The adsorbate's atoms vibrate harmonically on a rigid slab, with imaginary modes and those under 50 cm⁻¹ raised to that, which understates the entropy of what is loosely bound.", "°C": [200, 300, 400], "forward": "In every method its free energy only falls, so it's at the theory's ceiling of kT/h, about 1e13 per s.", "backward": {"rev-vdW-DF2_zero_point_change_to_the_top_eV": 0.0, "rev-vdW-DF2_prefactor_over_the_top_at_300_°C_per_s": "2.5e+13", "log10_rate_constant_per_s": {"rev-vdW-DF2": [2.9, 4.8, 6.2], "r²SCAN+rVV10": [1.6, 3.8, 5.3], "optB88-vdW": [3.1, 5.0, 6.3], "RPBE": [4.3, 5.9, 7.1], "range": [2.7, 2.1, 1.8], "range_without_RPBE": [1.5, 1.2, 1.0]}}}, "in_rev-vdW-DF2": {"apart": {"BI*": "B to 4 Mo; I to 1 Mo", "B*": "B to 4 Mo", "I*": "I to 3 Mo"}, "along_the_path": {"before": {"eV_against_the_top_on_the_structures_mesh": 0.0, "parting_B1–I2_Å": 2.23, "bonded": "B to 4 Mo; I to 1 Mo"}, "top": {"eV_against_the_top_on_the_structures_mesh": 0.0, "parting_B1–I2_Å": 2.23, "bonded": "B to 4 Mo; I to 1 Mo"}, "after": {"eV_against_the_top_on_the_structures_mesh": -0.93, "parting_B1–I2_Å": 3.71, "bonded": "B to 4 Mo; I to 3 Mo"}}, "at_the_top": {"bonds_to_the_slab_Å": {"B1–Mo(s)": [2.1, 2.17, 2.54, 2.54], "I2–Mo(s)": [2.92]}, "own_bonds_Å": {"B1–I2": 2.23}, "bader_charge_e": -0.72, "bader_charges_e": {"B1": -0.5, "I2": -0.22}, "work_function_eV": {"clean": 4.84, "with_it": 4.7}, "d_band_centre_of_the_bonded_atoms_when_clean_eV": -0.21, "largest_move_of_a_slab_atom_Å": 0.12, "wavenumbers_cm-1": "9i 48 120 211 449 668", "structure_Å": "B1 0.00 0.00 1.37; I2 -0.89 -1.28 2.95; Mo(s) -0.99 -1.40 0.04; Mo(s) -1.78 1.25 0.05; Mo(s) 1.77 -1.26 0.05; Mo(s) 0.94 1.33 0.03"}}, "run_times": ["a search for a fragment's poses with the learned potential PET-MAD (66 atoms): 89 s on 16 vCPUs (AMD EPYC).", "a search for a step's saddles with the learned potential PET-MAD (66 atoms): 577 s on 16 vCPUs (Intel Xeon).", "rev-vdW-DF2 search for a saddle and its ends in our DFT code, with the learned potential PET-MAD choosing the steps (66 atoms): 603 s on 16 vCPUs (AMD EPYC).", "rev-vdW-DF2 relaxation of a slab in our DFT code (64 atoms): 29 s on 16 vCPUs (AMD EPYC).", "rev-vdW-DF2 single point on a slab in our DFT code, with a search for lower electronic states, 3 runs (64 to 66 atoms): 19 to 1,019 s each on 16 vCPUs (AMD EPYC, Intel Xeon).", "r²SCAN+rVV10 single point on a slab in our DFT code, with a search for lower electronic states, 2 runs (64 to 66 atoms): 123 to 365 s each on 16 vCPUs (AMD EPYC, Intel Xeon).", "optB88-vdW single point on a slab in our DFT code, with a search for lower electronic states, 2 runs (64 to 66 atoms): 37 to 138 s each on 16 vCPUs (AMD EPYC, Intel Xeon).", "RPBE single point on a slab in our DFT code, with a search for lower electronic states, 2 runs (64 to 66 atoms): 32 to 44 s each on 16 vCPUs (AMD EPYC).", "rev-vdW-DF2 force constants of an adsorbate by finite differences in our DFT code (66 atoms): 623 s on 16 vCPUs (Intel Xeon)."]}